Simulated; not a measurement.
{"formula": "BaPt", "space_group": "P6_3/mmc", "property": "surface energy and work function", "of": {"face": "(1 0 -1 1)", "terminations": ["Ba, with Pt at 0.29 Å beneath it as cut", "Pt, with Ba at 1.43 Å beneath it as cut"]}, "method": {"name": "r²SCAN on a slab", "program": "dft", "known_error": "In our r²SCAN tests, work functions were 0.2 eV too low on average and up to 0.7 (37 faces of 16 crystals), and five elements' mean surface energies within 21% of measurement; compounds' are untested."}, "notes": ["Those differ slightly, which adds to the error of any difference between the runs, and can by itself fail a check.", "The surface stress is rough: in our test on one face of a metal, it went from 0.8 to 1.9 N/m with the mesh and the thickness.", "The cut breaks 14.0 Ba–Pt (3.24 Å), 8.4 Ba–Ba (4.01 Å) and 2.8 Pt–Pt (2.73 Å) bonds per nm², for the two new faces together.", "The slab's two sides differ, so its energy and stress are their means, and any pair of numbers is in the order of the terminations.", "The slab is bare and stoichiometric. A learned potential (PET-OMat) chose its cut and starting positions, from which r²SCAN relaxed it, with its middle held. A reconstruction may have been missed, and no other thickness was tried.", "The values leave out spin–orbit coupling."], "caution": "The crystal's structure or ground state is in some doubt; see the notes after the results.", "values": {"mean_surface_energy_J_per_m2": 0.77, "work_function_eV": [2.32, 3.33], "mean_tensile_surface_stress_averaged_over_directions_N_per_m": 0.1, "outer_atoms_move_out_from_slab_middle_A": [{"Ba": 0.1}, {"Pt": -0.45}]}, "structure": {"cell": {"a": 5.082, "c": 5.452}, "sites": [["Ba", "2c", "1/3", "2/3", 0.25], ["Pt", "2a", 0, 0, 0]], "relaxed_in": "r²SCAN", "starting_structure": "a measured one from the Crystallography Open Database", "slab": {"atoms": 20, "thickness_A": 17.1, "surface_cell": {"a": 5.08, "b": 7.45, "gamma": 70.1}}}, "ground_state": {"method": "r²SCAN", "program": "dft", "energy_above_hull_meV_per_atom": 0, "magnetic_order": "none"}, "notes_on_the_results": {"notes": ["Another cut of this face gives 0.74 J/m².", "The remaining notes are on the crystal's structure and ground state.", "Learned potentials relaxed some other structures of this formula and put them higher, and DFT didn't calculate them, so one may still be lower."]}, "run_times": {"this_property": ["The learned potential PET-OMat, first guess at the structure, which DFT may not use (4 atoms): 10 s on 4 vCPUs (AMD EPYC).", "The learned potential PET-OMat, screening and relaxations of candidate slabs, 3 runs (at most 112 atoms): from 24 s (1 face) to 84 s (13 faces) on 16 vCPUs (Intel Xeon), summing to 2.4 min.", "r²SCAN relaxation in a fixed cell, 5 runs (cell with vacuum, 4 steps): from 21 s (16 atoms, 56 k-points) to 62 s (40 atoms, 20 k-points) on 16 vCPUs (AMD EPYC), summing to 3.5 min.", "r²SCAN single point (16 atoms, 110 k-points, cell with vacuum): 35 s on 16 vCPUs (AMD EPYC).", "r²SCAN single point, 4 runs: from 19 s (4 atoms, 1,452 k-points) to 2.8 min (4 atoms, 2,299 k-points) on 4 vCPUs (AMD EPYC), summing to 5.1 min.", "r²SCAN single point, 5 runs: from 17 s (8 atoms, 924 k-points) to 1.8 min (40 atoms, 48 k-points, cell with vacuum) on 16 vCPUs (AMD EPYC), summing to 5.2 min.", "Together these used 3.5 vCPU-hours.", "These runs were for 5 cuts of its faces together."]}}